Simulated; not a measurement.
{"formula": "FeRuAl2", "space_group": "P4/mmm", "property": "altermagnetism and spin splitting", "method": {"name": "r²SCAN", "program": "dft", "known_error": "Its classing of a given order agreed with a second analysis for all 137 antiferromagnets in our tests, so it is as sure as the calculated order and structure."}, "notes": ["The remaining notes are on the crystal's structure and ground state.", "r²SCAN puts the magnetic metals Cr, Fe and Co too low in energy beside many of their compounds, so one that has been made can seem unstable, most of all where that element is among its competing phases.", "r²SCAN can give a metal moments that are too large, or that the real one lacks, and can choose the wrong order."], "caution": "The crystal's structure or ground state is in some doubt; see the notes after the results.", "structure": {"cell": {"a": 4.193, "c": 2.931}, "sites": [["Fe", "1a", 0, 0, 0], ["Ru", "1c", 0.5, 0.5, 0], ["Al", "2e", 0, 0.5, 0.5]], "relaxed_in": "r²SCAN", "starting_structure": "a calculated one from the Alexandria database"}, "values": {"is_altermagnet": false, "largest_spin_moment_within_a_sphere_μB": 2.2}, "ground_state": {"method": "r²SCAN", "program": "dft", "energy_above_hull_meV_per_atom": 109, "magnetic_order": "antiferromagnetic"}, "notes_on_the_results": {"notes": ["In the calculated order, spins are parallel out to 2.93 Å, and opposed in half of the Fe–Fe pairs at 4.19 Å and in half at 5.12 Å. The real crystal's pattern can be another.", "It isn't an altermagnet, since a translation takes one spin's atoms to the other's, which makes the two spins' bands the same at every k-point. None of the orders that were searched is one.", "The remaining notes are on the crystal's structure and ground state.", "In its magnetic order, a distortion strains the crystal by up to 0.3%, which is averaged out in the structure that is given."]}}